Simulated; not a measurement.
{"formula": "CaBiOsO6", "space_group": "P-31c", "property": "a calculation that gave no result", "of": {"calculation": "magnetocrystalline anisotropy", "settings": {"functional": "r2SCAN", "self-consistent": false}}, "method": {"name": "magnetocrystalline anisotropy, for the crystal as relaxed in r²SCAN", "program": "dft"}, "notes": ["The remaining notes are on the crystal's structure and ground state.", "Without a U, r²SCAN can turn an insulating oxide or halide with moments into a metal.", "The magnetic orders were compared without spin–orbit coupling, which is strong on Os, and can change which is lowest.", "r²SCAN can give a metal moments that are too large, or that the real one lacks, and can choose the wrong order."], "structure": {"cell": {"a": 5.552, "c": 9.376}, "sites": [["Ca", "2b", 0, 0, 0], ["Bi", "2c", "1/3", "2/3", 0.25], ["Os", "2d", "2/3", "1/3", 0.25], ["O", "12i", 0.0493, 0.3828, 0.637]], "relaxed_in": "r²SCAN", "starting_structure": "a calculated one from the Alexandria database"}, "ground_state": {"method": "r²SCAN", "program": "dft", "energy_above_hull_meV_per_atom": 15, "magnetic_order": "ferromagnetic"}, "notes_on_the_results": {"notes": ["The anisotropy is not settled, since the spins' response to spin–orbit coupling could not be solved."]}, "run_times": {"this_calculation": ["r²SCAN single point with force-theorem magnetic anisotropy, stopped by an error (18 atoms, 180 k-points, spin-polarised): 2.4 min on 16 vCPUs (Intel Xeon)."]}}